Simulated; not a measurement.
{"formula": "RbBaPaS4", "space_group": "I4mm", "property": "relaxed structure and formation energy", "method": {"name": "r²SCAN+rVV10", "program": "dft", "known_error": "On compounds of Pa to Cm in our tests, with or without rVV10, it missed over 50 measured formation enthalpies by 0.07 to 0.08 eV per atom and 147 volumes by 2.2% on average. Its competing phases and elements may have used any of our builds. Put on one zero, their energies agreed within 0.13 meV per atom in nine of ten, but about one magnetic run in fifty ended in another state."}, "notes": ["A learned potential took the relaxation's first steps, and DFT finished it. No distortion of lower symmetry was looked for, except any that an order of spins or orbitals brings, so the crystal may be unstable against one.", "The values with spin–orbit coupling rest on a further run, with no atom moved. All the others leave it out. With Pa to Cm we haven't tested the coupling's effect on the formation energy against measurement, and it can differ much between functionals and between programs.", "The hull is built from a list of measured and predicted phases of these elements, in the same method. Most of those were relaxed by a learned potential and then loosely by DFT, which in a few left the potential's cell as it was.", "In our tests the cohesive energies of Th to Cm missed by up to 1 eV per atom.", "A label such as S1 counts that element's sites, in the structure's order.", "The formation energy is relative to bcc Rb, bcc Ba, tetragonal Pa and orthorhombic S₈.", "Our list of phases has no other structure of this formula, so none was compared.", "Few compounds of Pa have been made, so a missing competing phase is likelier than usual.", "Protactinium has no stable isotope, so this crystal is radioactive.", "The gap in r²SCAN+rVV10 is typically 20 to 30% too narrow, by our tests.", "With spin–orbit coupling a gap in r²SCAN+rVV10 is usually too narrow, so it needn't be nearer the real one than the gap without."], "values": {"formation_energy_eV_per_atom": -1.982, "energy_above_hull_meV_per_atom": 22, "cohesive_energy_eV_per_atom": 5.16, "band_gap_eV": 1.72, "gap_is_direct": false, "least_direct_gap_eV": 1.75, "density_g_per_cm3": 4.42, "volume_Å3_per_atom": 31.21, "magnetic_order": "none", "formation_energy_with_spin_orbit_eV_per_atom": -1.991, "band_gap_with_spin_orbit_eV": 1.5, "least_direct_gap_with_spin_orbit_eV": 1.5, "dimensions_of_bonding": 3, "is_polar": true, "nearest_neighbours_Å": {"Pa–S": 2.55, "Ba–S": 3.11, "Rb–S": 3.17}, "neighbours": {"Rb": "9 S (1 at 3.17, 4 at 3.54 and 4 at 3.71 Å)", "Ba": "9 S (1 at 3.11, 4 at 3.39 and 4 at 3.71 Å)", "Pa": "6 S (1 at 2.55, 1 at 2.59 and 4 at 2.62 Å) [PaS₆ octahedron, angles 86 to 94°]", "S1": "1 Pa at 2.55 Å, 1 Ba at 3.11 Å and 4 Rb at 3.71 Å", "S2": "1 Pa at 2.59 Å, 1 Rb at 3.17 Å and 4 Ba at 3.71 Å", "S3": "2 Pa at 2.62 Å (173° apart), 2 Ba at 3.39 Å and 2 Rb at 3.54 Å"}, "lowest_mixture_of_other_formulas": [{"formula": "Ba5Pa3S12", "space_group": "P-62m", "share_of_atoms": 0.571, "formation_energy_eV_per_atom": -2.245, "structure_is_by_analogy": true}, {"formula": "Rb3PaS4", "space_group": "P2/c", "share_of_atoms": 0.314, "formation_energy_eV_per_atom": -1.719, "structure_is_by_analogy": true}, {"formula": "RbPaS3", "space_group": "Pm-3m", "share_of_atoms": 0.071, "formation_energy_eV_per_atom": -1.804, "structure_is_from": "OQMD"}, {"formula": "Rb3PaS8", "space_group": "I-42m", "share_of_atoms": 0.043, "formation_energy_eV_per_atom": -1.195, "structure_is_by_analogy": true}], "energy_above_that_mixture_meV_per_atom": 22}, "structure": {"cell": {"a": 5.232, "c": 15.962}, "sites": [["Rb", "2a", 0, 0, 0], ["Ba", "2a", 0, 0, 0.2844], ["Pa", "2a", 0, 0, 0.6394], ["S", "2a", 0, 0, 0.4795], ["S", "2a", 0, 0, 0.8015], ["S", "4b", 0, 0.5, 0.1496]], "relaxed_in": "r²SCAN+rVV10", "before_relaxation": {"source": "a calculated one from the Alexandria database", "space_group": "I4mm", "cell": {"a": 5.282, "c": 16.107}, "sites": [["Rb", "2a", 0, 0, 0], ["Ba", "2a", 0, 0, 0.2849], ["Pa", "2a", 0, 0, 0.6408], ["S", "2a", 0, 0, 0.4818], ["S", "2a", 0, 0, 0.8016], ["S", "4b", 0, 0.5, 0.151]]}}, "notes_on_the_results": {"notes": ["Through its 9 S, Ba shares faces with 4 Ba and 4 Pa, and corners with 4 Ba and 1 Pa. Through its 6 S, Pa shares faces with 4 Ba, and corners with 1 Ba and 4 Pa (Pa–S–Pa 173°). That count leaves out Rb.", "No moments survive from a start with parallel spins.", "The band gap is indirect, from the zone-boundary point k = (0.5, 0.5, 0) to Γ. The least direct gap lies at the zone-boundary point k = (0.5, 0.5, 0). Here k is in the reciprocal axes of the conventional cell."]}, "run_times": {"relaxation_and_ground_state": ["The learned potential PET-MAD, first guess at the structure, which DFT may not use (7 atoms): 12 s on 4 vCPUs (AMD EPYC).", "r²SCAN+rVV10 single point, 3 runs (7 atoms): from 7 s (32 k-points) to 17 s (200 k-points) on 4 vCPUs (Intel Xeon), summing to 41 s.", "r²SCAN+rVV10 relaxation (7 atoms, 36 k-points, 6 steps): 28 s on 4 vCPUs (Intel Xeon).", "r²SCAN+rVV10 single point with band energies, 2 runs (7 atoms, 36 k-points): 10 s (bands at 15 k-points) and 23 s (bands at 50 k-points) on 4 vCPUs (Intel Xeon).", "r²SCAN+rVV10+SOC single point with band energies (7 atoms, 32 k-points, bands at 9 k-points): 14 s on 4 vCPUs (Intel Xeon).", "r²SCAN+rVV10+SOC single point with band energies (7 atoms, 32 k-points, with a search for the band edges over many further k-points): 19 s on 16 vCPUs (Intel Xeon).", "Together these used 14 vCPU-minutes."]}}